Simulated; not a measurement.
{"formula": "HfPdSb", "space_group": "Pnma", "property": "dilute substitutional solute", "of": {"solute": "Se"}, "method": {"name": "r²SCAN supercell, relaxed in a fixed cell and corrected for its strain", "program": "dft", "known_error": "In pure non-magnetic metals, plain r²SCAN missed 22 measured heats of solution by 0.13 eV on average and up to 0.5, 32 changes of volume by 0.6 Å³ and up to 3.8, with transition metals' the worst, and 18 bindings with a vacancy by 0.07 eV and up to 0.2, and all three heats at saturation were 0.3 to 0.7 eV too high; no compound was checked."}, "notes": ["One atom of Se took the place of one of Sb or Pd or Hf in a supercell of 48 atoms that repeats every 10.4 Å, and the atoms were relaxed in the fixed cell. Each of three unlike sites was calculated.", "The values leave out spin–orbit coupling."], "values": {"replaces": "Sb", "heat_of_solution_from_its_element_eV": -0.19, "chemical_potential_of_the_replaced_atom_for_that_heat_from_its_element_eV": -0.64, "heat_of_solution_at_saturation_eV": 1.87, "change_of_volume_Å3_per_solute_atom": -5.3}, "structure": {"cell": {"a": 6.642, "b": 4.393, "c": 7.951}, "sites": [["Hf", "4c", 0.0166, 0.25, 0.2078], ["Pd", "4c", 0.1662, 0.25, 0.5754], ["Sb", "4c", 0.2578, 0.25, 0.9]], "relaxed_in": "r²SCAN", "starting_structure": "a calculated one from the Materials Cloud three-dimensional crystals database, as copied in the data set Massive Atomic Diversity"}, "ground_state": {"method": "r²SCAN", "program": "dft", "energy_above_hull_meV_per_atom": 117, "magnetic_order": "none"}, "notes_on_the_results": {"notes": ["Its heat of solution on Sb is −0.19 eV, counted from trigonal Se (space group P3_121), so dissolving it gives off heat. By these energies the host lies above a mixture of other phases, and so can't grow in equilibrium. The conditions that those would set stand in for its growth, with a chemical potential, counted from the element at 0 K, of −0.64 eV for Sb. The heat would be 0.97 eV on Pd and 1.05 eV on Hf. At saturation the heat on Sb is 1.87 eV, with chemical potentials, counted from the elements at 0 K, of −2.06 eV for Se and −0.64 eV for Sb, in equilibrium with solid HfSb from the Materials Project and solid HfSe (structure by analogy). That heat depends on how stable solid HfSe really is, for which only a predicted structure was used. The higher the heat at saturation, the less dissolves. The host lies 117 meV per atom above its competing phases of other formulas, and is taken as level with them for the chemical potentials, which is a convention: setting them by the host and some of those phases could move a heat by many times that much.", "With the Se on Sb, relaxing moves the nearest atoms: 4 Pd by between 0.11 Å inwards and 0.05 Å outwards; 5 Hf by 0.03 to 0.13 Å inwards. The Se ends 0.13 Å off the site, and as nearest neighbours has 4 Pd at 2.57 to 2.76 Å and 5 Hf at 2.85 to 3.02 Å. By the cell's stress and the host's bulk modulus, each atom of Se would shrink the crystal by 5.3 Å³, or 27% of a mean atom's volume. This state has no moments, and no run started with one on the solute.", "On Pd the Se would change the volume by +12.2 Å³, and has 6 Hf at 2.83 to 3.05 Å and 4 Sb at 2.91 to 3.15 Å.", "With the Se on Hf, a check fails. One Hf lies 6.6 Å away, about as far as the supercell reaches, yet its bond to one Pd, which is 5.1 Å from the defect, goes from 3.09 to 2.82 Å. So the distortion may be that of the defect and its copies together, and a lone one's may differ. That bears only on a much dearer site's figure.", "No site between the atoms was calculated. Each cell was relaxed again after the Se had been pushed 0.3 Å off its place, so that no symmetry could hold it. That gained no more than 0.02 eV. A lower form may still have been missed. Zero-point motion and the entropy of vibrations are left out."]}, "run_times": {"this_property": ["Choice of a supercell: 2 s on 16 vCPUs (AMD EPYC).", "r²SCAN single point, 9 runs: from 23 s (12 atoms, 768 k-points) to 3.7 min (48 atoms, 192 k-points) on 16 vCPUs, summing to 13 min.", "r²SCAN relaxation in a fixed cell, 9 runs (48 atoms, 16 k-points): from 33 s (5 steps) to 2.4 min (6 steps) on 16 vCPUs, summing to 9.7 min.", "Together these used 6.1 vCPU-hours.", "Its runs, timed or not, include those on the perfect crystal, but not any shared ones behind its elements' energies and its competing phases."]}}